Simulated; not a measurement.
{"formula": "BaZn3V2O8(OH)2", "space_group": "R-3m", "property": "point defect", "of": {"defect": "F on O's site", "site": ["O", "18h", 0.1607, 0.8393, 0.562]}, "method": {"name": "r²SCAN supercell at one k-point, searched from several starting structures in PBEsol, corrected for its size, and set against HSE06's band edges", "program": "VASP 6.6.1, with our DFT code for the band edges and the permittivity, and pydefect 0.10.1 for the correction"}, "notes": ["Each charge's spin was chosen at a k-point that splits degenerate levels, and in PBEsol unless another came close there, so a higher one may be the true one. Only the nearest neighbours are listed, so longer bonds may be left out. In such a compound of V, HSE06's gap may be too wide as well as too narrow, and the levels' depths err with it. The edges' error also passes into the formation energies of charged states, and of those with a shallow or localised carrier.", "The remaining notes are on the crystal's structure and ground state.", "In our tests on thirteen oxides of pentavalent V, the gap in r²SCAN was from 13% narrower than the measured one to 30% wider, and more often wider."], "caution": "Some of these results are doubtful; see the notes after them.", "values": {"host_band_gap_eV": 4.66, "stable_charges": [1, 0], "further_charges_may_be_stable": true, "transition_levels": [{"charges": "+1/0", "above_valence_band_eV": 3.34, "below_conduction_band_eV": 1.32}], "formation_energy_with_fermi_level_at_valence_band_top_eV": {"+1": -1.98, "0": 1.36}, "formation_energy_with_fermi_level_in_mid_gap_eV": 0.35, "growth_for_these_energies": {"favours_the_defect": "most", "chemical_potentials_from_elements_at_0_K_eV": {"F": -3.48, "O": -2.14}, "in_equilibrium_with": ["H₂ gas at 1000 K and 1 bar", "solid BaF₂ from the Materials Project", "solid Zn₃V₂O₈ from the Materials Project"]}, "unpaired_electrons": {"+1": 0, "0": 1}, "capture_of_a_carrier": {"charge_before": 0, "captures": "hole", "zero_phonon_line_eV": 3.34, "relaxation_energy_eV": 1.34, "mean_phonon_energy_meV": 88, "huang_rhys_factor": null, "classical_barrier_to_nonradiative_capture_eV": 0.75, "emission_peak_if_radiative_eV": 2.0, "emission_width_at_300_K_eV": 0.84}}, "structure": {"cell": {"a": 5.941, "c": 20.941}, "sites": [["Ba", "3a", 0, 0, 0], ["Zn", "9d", 0.5, 0, 0.5], ["V", "6c", 0, 0, 0.4121], ["O", "6c", 0, 0, 0.2102], ["O", "6c", 0, 0, 0.3326], ["O", "18h", 0.1607, 0.8393, 0.562], ["H", "6c", 0, 0, 0.2577]], "relaxed_in": "r²SCAN", "starting_structure": "a measured one from the Crystallography Open Database"}, "ground_state": {"method": "r²SCAN", "program": "our DFT code", "energy_above_hull_meV_per_atom": 0, "magnetic_order": "none"}, "notes_on_the_results": {"notes": ["By its imaginary polar vibration the perfect crystal would distort at 0 K, and these numbers are for the undistorted form.", "Charges from +1 to −1 were calculated, in a supercell of 72 atoms whose images lie 9.8 Å apart. There, at one mean-value k-point, away from Γ, VASP relaxed 14 defect structures with PBEsol, and then, with r²SCAN, the best at each charge that the defect held. A relaxation stops, often at its first step in the second functional, once it is predicted to gain under 4 meV more in the first or 8 meV in the second, and that gain is counted. One that runs out of steps may have up to 50 meV left. The size correction (after Kumagai and Oba) uses a static permittivity taken as 12 to 54 by axis. In our DFT code's perturbation theory with r²SCAN a polar vibration is imaginary, at 21i cm⁻¹, so the crystal has no static permittivity of its own, and that vibration is taken as real and very soft. Of three sites it is on the one that is lowest at a charge of +1, by 0.01 and 0.10 eV in PBEsol. Its other charges were started only there, and on another site its levels may differ.", "Aligned by the mean electrostatic potential, HSE06's valence-band top lies 0.90 eV below r²SCAN's, and its conduction-band bottom 0.53 eV above r²SCAN's, whose gap is 3.22 eV with the supercell's settings. Unless it is said below, a deep level stays put while those edges move, so its depth changes by that edge's shift.", "At a charge of +1, it has 1 V at 1.83 Å, where O had 1 V at 1.74 Å, and lies 0.3 Å off the site. At a charge of 0, with one unpaired electron and 88% of the atoms' spin on one V, it has 1 V at 1.92 Å, 2 Zn at 2.39 to 2.52 Å and 1 Ba at 2.83 Å, where O had 1 V at 1.74 Å, 2 Zn at 2.18 Å and 1 Ba at 2.82 Å. At a charge of −1, with two unpaired electrons and 73% of the atoms' spin on one V, it has 1 V at 1.98 Å, 2 Zn at 2.37 to 2.41 Å and 1 Ba at 2.85 Å, where O had 1 V at 1.74 Å, 2 Zn at 2.18 Å and 1 Ba at 2.82 Å.", "At a charge of 0 the defect can capture a hole from the valence-band top, which frees 3.34 eV. The atoms then move, by 4.3 amu^½ Å in mass-weighted distance, and give 1.34 eV to phonons, so the emission peaks at 2.00 eV. Of that relaxation, 0.42 eV is the correction for the cell's size, mostly for the ions' polarisation beyond it. The motion and its forces are only those within the cell. By the forces that set off that motion, the phonons' mean energy is 88 meV, and so the Huang–Rhys factor is 15. That makes the band 0.81 eV wide at half its height in the cold, and 0.84 eV at 300 K. The two states' parabolas cross 0.75 eV up, which is the classical barrier to capture without light. Any error in HSE06's gap passes into these energies. Stiff modes rule the phonons' mean energy, and far softer ones the atoms' motion, so that Huang–Rhys factor can't be trusted. In our tests in GaN, this method's emission peaks were 0.15 to 0.9 eV too low.", "At a charge of −1, but for the move of the conduction-band bottom to HSE06's, electrons are bound hardly more deeply than in the perfect crystal, if at all, and may lie on the host. So that charge isn't counted. Whether a charge more negative than 0 is stable isn't known, since that turns on an energy that this method can't give.", "These numbers aren't settled, and are only for information. With the Fermi level at the valence-band top, the formation energy came out at 5.44 eV at a charge of −1. Counted from the valence-band top, the runs put the level (0/−1) at 4.07 eV.", "F₂, H₂ and O₂ are taken as no richer than at 1000 K and 1 bar, and all else is at 0 K. With the Fermi level less than 1.98 eV above the valence-band top its energy is below zero, so it would form until it had pushed the Fermi level back."], "on_the_method": {"known_error": "Twenty donors' levels were 0.15 eV from measured ones on average, but the seven deeper than 0.1 eV were 0.4 off and the worst 1.4; formation energies were 0.5 eV off for Schottky and Frenkel pairs, nearly all in halides, and a like calculation of neutral oxygen vacancies was 0.8 eV off."}}, "run_times": {"this_property": ["Our DFT code, r²SCAN single point (18 atoms, 50 k-points): 10 s on 4 vCPUs (AMD EPYC).", "Our DFT code, HSE06 single point with band energies (18 atoms, 25 k-points, bands at 3 k-points): 56 s on 16 vCPUs (AMD EPYC).", "Our DFT code, r²SCAN single point with band energies (18 atoms, 108 k-points, bands at 4 k-points): 11 s on 4 vCPUs (AMD EPYC).", "Our DFT code, r²SCAN DFPT Γ-point phonons, permittivity and Born charges with their ground state (18 atoms, 50 k-points, further k-points of its own for the field's response): 32 s on 16 vCPUs (AMD EPYC).", "pydefect, finite-size charge corrections, 15 runs: 2 to 3 s each on 4 vCPUs, summing to 38 s.", "Its runs, timed or not, include those on the perfect crystal, and any on an element, but not those behind its hull of competing phases."]}}